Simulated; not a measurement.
{"formula": "Y2Ru2Sn", "space_group": "Immm", "property": "Bader charges", "method": {"name": "r²SCAN, with Bader's analysis of the density", "program": "our DFT code", "known_error": "In our tests on over 100 crystals, our DFT code's and VASP's mean charges of an element differed by 0.01 e in the median, and by about 0.3 e at most, in perchlorates, where our DFT code's match a calculation with all the electrons."}, "notes": ["A Bader charge is not an oxidation state: in a salt it's usually smaller, and in an alloy it also counts how the atoms share the space.", "Our own script averages the atoms' charges, and gives any maximum of the density on a bond between two like atoms of a non-metal or metalloid to those atoms.", "Electrons between the atoms, as in an electride, count as an atom's unless the density has a maximum there.", "The values leave out spin–orbit coupling."], "structure": {"cell": {"a": 4.367, "b": 5.761, "c": 8.534}, "sites": [["Y", "4i", 0, 0, 0.2913], ["Ru", "4g", 0, 0.2925, 0], ["Sn", "2b", 0, 0.5, 0.5]], "relaxed_in": "r²SCAN", "starting_structure": "a calculated one from the Alexandria database"}, "values": {"mean_charges_e": {"Y": 1.61, "Ru": -1.38, "Sn": -0.45}, "mean_basin_volumes_Å3": {"Y": 15.9, "Ru": 25.1, "Sn": 25.4}}, "ground_state": {"method": "r²SCAN", "program": "our DFT code", "energy_above_hull_meV_per_atom": 46, "magnetic_order": "none"}, "run_times": {"this_property": ["Our DFT code, r²SCAN single point with Bader charges (5 atoms, 864 k-points): 17 s on 4 vCPUs (AMD EPYC)."]}}